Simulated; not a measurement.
{"formula": "ZnMnAl4Se8", "space_group": "P-4", "property": "dielectric response", "method": {"name": "r²SCAN+rVV10 finite displacements for the vibrations and the Born charges, by forces and Berry phases, and HSE06 perturbation theory for the electronic permittivity, at 0 K, in its magnetic order and averaged over that order's domains", "program": "dft", "known_error": "In our tests of this method on magnetic insulators in which HSE06 gave a value, most of them with a U, the electronic permittivity was typically 5% from the measured one (12 crystals, whose mean errors reached 10%), and the static one typically 7% (15, many measured at room temperature, whose mean errors reached 21%)."}, "notes": ["Perturbation theory here doesn't take r²SCAN with spin, so the electronic permittivity is HSE06's, on the same structure.", "The indices and the reflectance, at normal incidence, hold well below the gap and above the vibrations, and the polarisability is by Clausius and Mossotti's relation. A single permittivity is a mean over directions, and the single index and the reflectance follow from the mean electronic permittivity. The principal indices are listed lowest first, and the birefringence is their spread.", "Tensors have x along a and y in the plane of a and b, and a Born tensor is that of the atom at its site's listed position, with a row for each direction of the field. An element's sites are numbered in the structure's order.", "The listed frequencies are harmonic, at Γ and transverse, with each degenerate set given once. Stability away from Γ wasn't calculated.", "The static permittivity is for a cell that keeps its shape, so it leaves out any part from a piezoelectric strain.", "The remaining notes are on the crystal's structure and ground state.", "Without a U, the gap in r²SCAN+rVV10 of a compound with moments on an open d shell can be several times too narrow.", "r²SCAN+rVV10 can choose the wrong magnetic order, or give one to a crystal that really has none."], "values": {"static_permittivity": 7.99, "electronic_permittivity": 5.49, "ionic_permittivity": 2.5, "refractive_index": 2.34, "principal_refractive_indices": [2.342, 2.342, 2.348], "birefringence": 0.006, "reflectance_below_the_gap": 0.162, "electronic_polarisability_Å3_per_formula_unit": 48.5, "static_permittivity_tensor": [[7.91, 0, 0], [0, 7.91, 0], [0, 0, 8.15]], "electronic_permittivity_tensor": [[5.48, 0, 0], [0, 5.48, 0], [0, 0, 5.51]], "born_charges_e": [{"site": "Zn", "mean": 2.07, "tensor": [[2.21, -0.26, 0], [0.26, 2.21, 0], [0, 0, 1.8]]}, {"site": "Mn", "mean": 1.83, "tensor": [[1.94, -0.24, 0], [0.24, 1.94, 0], [0, 0, 1.61]]}, {"site": "Al1", "mean": 2.54, "tensor": [[2.6, 0.42, 0], [-0.42, 2.6, 0], [0, 0, 2.43]]}, {"site": "Al2", "mean": 2.49, "tensor": [[2.6, 0.45, 0], [-0.45, 2.6, 0], [0, 0, 2.26]]}, {"site": "Al3", "mean": 2.5, "tensor": [[2.26, -0.06, 0], [0.08, 2.31, 0], [0, 0, 2.93]]}, {"site": "Se1", "mean": -1.73, "tensor": [[-1.81, -0.4, -0.49], [-0.36, -1.62, 0.35], [-0.48, 0.32, -1.76]]}, {"site": "Se2", "mean": -1.75, "tensor": [[-1.69, 0.35, 0.32], [0.43, -1.84, 0.46], [0.38, 0.43, -1.73]]}], "infrared_active_frequencies_cm-1": [65, 78, 79, 85, 100, 100, 104, 125, 134, 184, 194, 214, 222, 237, 322, 332, 339, 370, 377, 387, 395], "permittivity_that_each_adds": [0.01, 0.0, 0.09, 0.1, 0.01, 0.0, 0.0, 0.03, 0.13, 0.0, 0.29, 0.09, 0.21, 0.08, 0.53, 0.03, 0.45, 0.41, 0.04, 0.0, 0.0], "other_optical_frequencies_cm-1": [114, 139, 148, 186, 206, 213, 360], "highest_polar_longitudinal_frequency_cm-1": 402}, "structure": {"cell": {"a": 5.595, "c": 10.819}, "sites": [["Zn", "1a", 0, 0, 0], ["Mn", "1d", 0.5, 0.5, 0.5], ["Al", "1b", 0, 0, 0.5], ["Al", "1c", 0.5, 0.5, 0], ["Al", "2g", 0, 0.5, 0.2479], ["Se", "4h", 0.2334, 0.2468, 0.6348], ["Se", "4h", 0.2481, 0.7372, 0.8689]], "relaxed_in": "r²SCAN+rVV10", "starting_structure": "a calculated one, made by putting other elements into a structure from the Materials Project or the Crystallography Open Database and relaxing it with the learned potential PET-OMat"}, "ground_state": {"method": "r²SCAN+rVV10", "program": "dft", "energy_above_hull_meV_per_atom": 1, "magnetic_order": "antiferromagnetic"}, "notes_on_the_results": {"notes": ["Of the 2.50 that the ions add to the mean permittivity, 0.53 comes from the vibration at 322 cm⁻¹ (kinetic energy 75% Al and 25% Se), 0.45 from that at 339 cm⁻¹ (78% Al and 22% Se) and 0.41 from that at 370 cm⁻¹ (86% Al and 14% Se). The lowest vibration that adds 0.1 or more is at 134 cm⁻¹ (87% Se and 12% Al), and adds 0.13. The polar vibrations' mean frequency, weighted by what each adds and taken over inverse squares, is 215 cm⁻¹. That leaves out those under 85 cm⁻¹, which together add only 0.10.", "The lowest optical vibration's kinetic energy is 60% Se, 21% Mn and 15% Zn, and the highest one's 88% Al and 11% Se.", "For comparison, the crystal was relaxed again and calculated wholly in PBEsol, with a U of 3.9 eV on Mn, without dispersion forces. Its volume there is 0.4% smaller. Its gap on the k-mesh is then 2.27 eV. That gives a mean electronic permittivity of 6.37 and a static one of 8.94, with the lowest vibration at 61 cm⁻¹. That relaxation, and any run in PBEsol with phonons or Berry phases, count in this record's times, but not in its values."]}, "run_times": {"this_property": ["r²SCAN+rVV10 finite-difference Γ-point phonons with their ground state (28 atoms, 24 k-points, spin-polarised): 14 min on 16 vCPUs (AMD EPYC).", "r²SCAN+rVV10 single point with Berry-phase polarisation, 43 runs (28 atoms, 54 k-points, spin-polarised): 48 s to 3.1 min each on 16 vCPUs, summing to 74 min.", "HSE06 single point (28 atoms, 12 k-points, spin-polarised): 74 s on 16 vCPUs (Intel Xeon).", "HSE06 DFPT permittivity and Born charges with their ground state (28 atoms, 12 k-points, further k-points of its own for the field's response, spin-polarised): 55 min on 32 vCPUs (Intel Xeon).", "PBEsol+U single point (28 atoms, 16 k-points, spin-polarised): 31 s on 4 vCPUs (AMD EPYC).", "PBEsol+U single point (28 atoms, 64 k-points, spin-polarised): 43 s on 16 vCPUs (AMD EPYC).", "PBEsol+U relaxation (28 atoms, 16 k-points, spin-polarised, 5 steps): 21 s on 16 vCPUs (AMD EPYC).", "PBEsol+U single point with band energies, 4 runs (28 atoms, 64 k-points, spin-polarised): from 35 s (bands at 7 k-points) to 78 s (bands at 50 k-points) on 16 vCPUs (AMD EPYC), summing to 4.0 min.", "PBEsol+U DFPT Γ-point phonons, permittivity and Born charges with their ground state (28 atoms, 24 k-points, further k-points of its own for the field's response, spin-polarised): 13 min on 16 vCPUs (Intel Xeon).", "Together these used 58 vCPU-hours."]}}